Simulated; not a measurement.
{"film": "amorphous InGaZnO₄ (cooled at 270 K/ps)", "defect": "one H in an oxygen vacancy", "series": "Single H atoms in oxygen vacancies in amorphous InGaZnO₄ (cooled at 270 K/ps), from site to site", "method": "Plane-wave PAW DFT in our DFT code, at the one k-point (¼, ¼, ¼) and at the film's own fixed lattice. r²SCAN found the structures, with the middle of a smooth cutoff at 330 eV in the searches and then at 540 eV. HSE06, DD-PBE0 and HISS are single points at those structures, at 510 eV. DD-PBE0 has 1/ε∞ = 0.279 of exact exchange, by the film's calculated ε∞, and HISS is a double range-separated hybrid. An even number of electrons was relaxed without spin, and then tested for a lower magnetic state in r²SCAN, but in the hybrids only at saddles with a narrow gap. \"HSE06, relaxed\" is no single point, but has each structure converged again in HSE06. At each charge DFT relaxed starting structures about the site, and for a full shell that stayed there a learned potential proposed more. The lowest form at the site was taken, which needn't be the lowest in the cell. Where hops were searched, it then settled, step by step, into any lower minimum that it reaches with its electrons kept, either over less than 0.2 eV or, if that minimum is no hop away, by a way no higher than its lowest hop. Values are for the settled form unless they say otherwise. Only forms with the H on metal were searched, and a hydroxyl beside trapped electrons may lie lower. Further electrons count as the defect's if a metal within 4.2 Å of the H has a good share of them, so their trap may be a new bond beside it. Some starts at −1 moved metals or an O by 1 to 3 Å to make room for one, and how fast such a form arises is unknown. The learned potential followed up only the first round of those starts, and only where that gave a new or lower form. A formation energy has the Fermi level at the conduction edge, counts O from ½O₂ and H from ½H₂ at rest, and has Kumagai and Oba's correction for a charge's images. A level (q/q′) is the Fermi level at which those charges tie. Levels are counted from the same method's conduction edge in the perfect cell, with its atoms at rest, so a negative one is in the gap and a positive one in the band. That edge is at Γ, from a 2×2×2 mesh. Electrons that spread over more than a quarter of the atoms are the band's, and give no value. Atoms' shares and charges, lengths and harmonic wavenumbers are r²SCAN's. A free energy adds the ideal gas and three modes for each atom that comes or goes, and no other change in the film's vibrations or edges. To see whether the glass itself had relaxed, each full shell's form was undone, with any missing O put back in the best of up to 25 holes. A form one hop away wasn't, and may include such a gain. It's the end of one of the lowest few hops, and others may end lower. In, Ga and Zn count as bonded to O within 2.65, 2.35 and 2.5 Å, and to H within 2.45, 2.2 and 2.25. A bond to O is broken or made if it passes that by 0.15 Å on both sides. Coordinates are in Å from the O, the vacant site, the H or the middle of two H.", "film's_making": "The film is modelled by 8 cubic, periodic and stoichiometric cells of 168 atoms, with no surface and no hydrogen of their own. A learned potential cooled each from a melt, at 270 K/ps from 1,900 to 700 K, at no pressure. r²SCAN relaxed the cells to zero pressure, though a cube keeps a shear stress of about 1 GPa, and aged them: it put a vacancy (neutral, and +2) or a proton at each O, or a hydride beside each metal atom, relaxed, undid that and relaxed again, and kept any form that was over 0.04 eV lower with no O–O or metal–metal bond. A wider search can still find lower ones. A sputtered or ALD film isn't made so, and its structure may differ.", "known_errors": "At 34 sites r²SCAN's search was repeated with twice the effort and another seed. Of their 60 forms, 49 kept their energy within 0.05 eV. Seven came out lower, by up to 0.4 eV (about 30% of r²SCAN's gap), and four higher, by up to 0.75. Forms in five compositions were relaxed again in cells eight times as large, in r²SCAN at the lower cutoff and with no new search. Some bare vacancies then gave their electrons to the band, and fell by 0.4 to 1.5 eV (30% of r²SCAN's gap or more), so the small cell can hold forms that a film wouldn't. They were all three neutral ones whose filled level lay within 0.3 eV of the conduction edge, three of 13 from there to 0.7, and seven of nine at +1 within 0.6, but none of 13 deeper forms. With electrons kept at the defect, 39 levels moved by 0.05 eV (root mean square; 4% of that gap), and 81 formation energies by 0.06, but 20 others, in which more than five atoms move over 0.5 Å, by 0.18 (15%). At the same structures, 16 r²SCAN levels differed in VASP by 0.04 eV, and 40 formation energies by 0.07 (root mean squares; 3 and 5% of the gap). From each method's conduction edge, 29 levels lay on average 0.57 eV higher in r²SCAN than in the RPA with G₀W₀'s edge, and 0.40 higher in HSE06 (19 and 14% of G₀W₀'s gap). DD-PBE0's and HISS's differed from the RPA's by 2 and 5% of it (root mean squares), though their gaps are 17% wider. Those tests were made before starts that rearrange the film were added at −1. With about twice the starts, that form's energy then stayed within 0.05 eV at 11 of 16 sites, fell at two, by up to 0.7 eV (about half of r²SCAN's gap), and rose at three, by up to 0.5. In cells eight times as large, 20 forms with two electrons trapped beside one H were relaxed again too. Five of the nine whose filled level lay over r²SCAN's conduction edge or within 0.3 eV of it gave them to the band, but none of 11 deeper ones. With their electrons kept, their levels moved by 0.05 eV (root mean square; 3% of r²SCAN's gap). ", "lab_check": "We found no measured thermodynamic level or formation energy of this defect in an amorphous film, so those and their trends with composition are unchecked. In crystalline ZnO, r²SCAN makes H on an O site a shallow donor, as is observed. Five of hydrogen's harmonic wavenumbers in crystalline ZnO and In₂O₃ were 5.3% from measured ones in r²SCAN (root mean square, with the stretches' anharmonicity taken out), which just misses our bar of 5%. This defect's two were 8% low and 5% high. HSE06's gap of amorphous InGaZnO₄ is 21% under measured ones, and DD-PBE0's and HISS's are 8 to 9% over.", "cell": {"atoms": "In24 Ga24 Zn24 O96", "side_Å": 13.05, "film's_density_g/cm³": 5.75}, "site": "cell 2, site 133 (InGaZn2), an O that was chosen at random, apart from its cell's others", "that_O_in_the_perfect_film": {"its_metals_(and_how_many_O_each_has)": "Ga at 1.87 Å (4 O), Zn at 2.03 Å (4 O), Zn at 2.05 Å (4 O), In at 2.26 Å (6 O)", "Bader_charge_e": -1.31, "electron's_potential_energy_over_the_mean_at_O_eV": -0.53, "atoms_within_3.5_Å_xyz": "O 0.00 0.00 0.00; Ga -1.18 -0.91 -1.13; Zn 1.06 -1.70 0.33; Zn -0.76 0.98 1.64; In 0.85 1.84 -0.99; O -0.01 2.62 0.81; O -0.69 -2.62 -0.48; O -2.71 0.02 -1.25; O 2.49 -1.62 -0.90; O -0.42 -1.49 -2.75; O 0.58 0.65 3.10; O -0.66 1.76 -2.64; O 2.36 0.95 -2.13; O 2.91 1.67 0.58; Zn 3.38 0.07 -0.40; O 1.65 -2.18 2.10; O -2.59 0.81 2.15; In 1.79 -1.05 -2.79"}, "cell's_gap_eV": {"r²SCAN": 1.41, "HSE06": 2.52, "DD-PBE0": 3.5, "HISS": 3.42, "HSE06, relaxed": 2.54}, "calculated_static_permittivity_in_the_correction": 12.3, "charges": [{"charge": "+1", "starting_structures": "28, of which 1 went to another place or bonding", "hydrogen_is": "H on metal", "hydrogen": [{"nearest_O_Å": 2.479, "its_metals": "Zn at 1.65 Å (3 O), Ga at 1.80 Å (4 O)", "Bader_charge_e": -0.46}], "has_settled_at_another_O_site": {"its_metals_(and_how_many_O_each_has)": "Zn at 1.89 Å (4 O), Zn at 1.97 Å (5 O), In at 2.09 Å (6 O)", "Bader_charge_e": -1.25, "electron's_potential_energy_over_the_mean_at_O_eV": 0.51}, "from_the_chosen_site_Å": 1.38, "film's_change": {"furthest_move": "O by 2.03 Å", "move_over_0.5_Å": "3 O, 1 In and 3 Zn", "bonds_broken": "2 In–O and 4 Zn–O", "bonds_made": "2 In–O, 2 Ga–O and 4 Zn–O"}, "atoms_within_3.5_Å_xyz": "H 0.00 0.00 0.00; Zn 0.16 1.37 0.89; Ga -0.04 -0.40 -1.75; O 1.87 0.09 -1.63; O 0.38 -2.17 -1.24; O -1.69 1.40 1.43; O -1.60 0.53 -2.08; Zn 2.21 -1.58 -0.54; Zn -2.21 -0.62 1.91; Zn 1.55 -0.74 2.47; O 1.58 1.23 2.32; O 1.00 2.91 -0.10; O -1.81 -2.32 1.08; O -0.45 -0.98 3.01; In -2.82 1.45 -0.46", "H's_wavenumbers_cm⁻¹": [1646, 828, 667], "formation_energy_eV": {"r²SCAN": 2.89, "HSE06": 3.0, "DD-PBE0": 3.48, "HISS": 3.83, "HSE06, relaxed": 3.04}, "of_which_the_images'_correction_in_r²SCAN_eV": 0.08, "formation_energy_at_the_chosen_site,_before_it_settles_eV": {"r²SCAN": 2.95, "HSE06": 3.06, "DD-PBE0": 3.54, "HISS": 3.87, "HSE06, relaxed": 3.06}, "to_add_for_a_free_energy_eV": {"note": "Those two gases can't be in equilibrium together. In H₂, water sets a far lower potential for O, which wasn't calculated."}}, {"charge": "0", "starting_structures": "9, of which 7 gave electrons to the conduction band", "hydrogen_is": "H on metal", "hydrogen": [{"nearest_O_Å": 2.541, "its_metals": "Zn at 1.72 Å (3 O), Zn at 1.73 Å (3 O)", "Bader_charge_e": -0.47}], "trapped_electrons": {"of_the_highest_filled_level": "Ga with 3 O has 19% (and gains 0.40 e), In with 4 O has 14% (and gains 0.27 e)", "closest_of_those_metals": "Ga–In at 3.27 Å, against 3.42 in the perfect film"}, "from_the_chosen_site_Å": 1.15, "film's_change": {"furthest_move": "O by 0.48 Å"}, "trapped_electrons'_Kohn–Sham_level_eV": {"r²SCAN": -0.09, "HSE06": -0.6, "DD-PBE0": -1.47, "HISS": -1.12, "HSE06, relaxed": -0.61}, "formation_energy_eV": {"r²SCAN": 4.74, "HSE06": 4.63, "DD-PBE0": 4.7, "HISS": 5.04, "HSE06, relaxed": 4.63}}, {"charge": "−1", "starting_structures": "74, of which 43 gave electrons to the conduction band and 7 went to another place or bonding", "hydrogen_is": "H on metal", "hydrogen": [{"nearest_O_Å": 2.595, "its_metals": "Zn at 1.70 Å (3 O), Zn at 1.73 Å (3 O), Zn at 2.21 Å (4 O)", "Bader_charge_e": -0.47}], "trapped_electrons": {"of_the_highest_filled_level": "Ga with 3 O has 20% (and gains 0.68 e), In with 4 O has 15% (and gains 0.50 e)", "closest_of_those_metals": "Ga–In at 2.77 Å, against 3.42 in the perfect film"}, "from_the_chosen_site_Å": 1.6, "film's_change": {"furthest_move": "O by 0.50 Å", "bonds_made": "1 Ga–O"}, "atoms_within_3.5_Å_xyz": "H 0.00 0.00 0.00; Zn -0.37 1.59 0.48; Zn 1.21 -0.90 -0.85; Zn 0.79 -0.56 1.99; O 1.11 1.44 1.85; O -0.37 -1.73 -1.93; Ga -0.57 0.12 -2.62; O 2.10 -1.47 0.82; O -2.25 1.58 0.82; O -1.09 -0.61 2.59; Zn -2.62 -0.42 1.41; O -2.27 -2.04 0.45; O 0.37 3.15 -0.52; O 2.57 -0.72 -2.12", "H's_wavenumbers_cm⁻¹": [1536, 790, 681], "trapped_electrons'_Kohn–Sham_level_eV": {"r²SCAN": -0.34, "HSE06": -0.98, "DD-PBE0": -1.85, "HISS": -1.52, "HSE06, relaxed": -1.01}, "formation_energy_eV": {"r²SCAN": 4.8, "HSE06": 4.43, "DD-PBE0": 4.09, "HISS": 4.58, "HSE06, relaxed": 4.39}, "of_which_the_images'_correction_in_r²SCAN_eV": 0.1, "to_add_for_a_free_energy_eV": {"for its H, against 0.05 bar of H₂": {"100 °C": 0.3}, "note": "Those two gases can't be in equilibrium together. In H₂, water sets a far lower potential for O, which wasn't calculated."}}], "level_(+1/−1)_from_the_conduction_edge_eV": {"r²SCAN": 0.95, "HSE06": 0.72, "DD-PBE0": 0.31, "HISS": 0.37, "HSE06, relaxed": 0.68}, "stable_charge_at_the_conduction_edge,_before_any_hop": {"r²SCAN": "+1", "HSE06": "+1", "DD-PBE0": "+1", "HISS": "+1", "HSE06, relaxed": "+1"}, "those_methods_agree_on_it": true, "formation_energy_of_this_site's_vacancy_with_no_H,_before_any_settling_elsewhere,_by_charge_eV": {"+2": {"r²SCAN": 2.94, "HSE06": 3.25, "DD-PBE0": 4.15, "HISS": 4.42, "HSE06, relaxed": 3.28}, "0": {"r²SCAN": 3.97, "HSE06": 3.74, "DD-PBE0": 3.8, "HISS": 4.16, "HSE06, relaxed": 3.74}}, "energy_of_filling_it_from_H₂,_for_each_H,_with_electrons_at_the_conduction_edge_eV": {"from charge 0 to +1": {"r²SCAN": -1.02, "HSE06": -0.68, "DD-PBE0": -0.26, "HISS": -0.28, "HSE06, relaxed": -0.68}, "from charge +2 to +1": {"r²SCAN": 0.01, "HSE06": -0.19, "DD-PBE0": -0.6, "HISS": -0.55, "HSE06, relaxed": -0.22}}, "notes": ["At charge +1, it settled outside the places or the bonding that were searched, and the values are for where it went.", "At charge +1, the film doesn't go back once the defect is undone, but in r²SCAN stays 0.16 eV over where it began.", "At charge 0, in r²SCAN, the highest filled level lies over the conduction edge or within 0.6 eV of it, so in a larger cell the band may take its electrons.", "At charge −1, a start in which the vacancy or its H went to another place or bonding lay 0.6 eV lower in the search."], "note_on_the_runs": "A run of rough relaxations has up to four, with the time of all and the steps of the longest.", "run_times": ["rough r²SCAN relaxations of a search, in our DFT code, 27 runs (168 atoms): 31 to 616 s each on 8 vCPUs (AMD EPYC, Intel Xeon).", "relaxations with a learned potential, and not DFT, 2 runs (168 atoms): 6 to 7 s each on one shared H100.", "rough r²SCAN relaxations of a search, in our DFT code, 33 runs (168 atoms): 116 to 2,299 s each on 4 vCPUs (AMD EPYC, Intel Xeon).", "r²SCAN relaxation and single point, in our DFT code, 7 runs (168 atoms): 167 to 1,710 s each on 8 vCPUs (AMD EPYC, Intel Xeon).", "single points in HSE06, DD-PBE0, HISS, with the search for lower states, in our DFT code, 3 runs (168 atoms): 40 to 54 s each on one H200.", "HSE06 relaxation and single point, in our DFT code, 3 runs (168 atoms): 22 to 31 s each on one H200.", "r²SCAN force constants by finite differences, in our DFT code, 3 runs (168 atoms): 227 to 375 s each on 8 vCPUs (AMD EPYC, Intel Xeon).", "single points in HSE06, DD-PBE0, HISS, with the search for lower states, in our DFT code, 2 runs (168 atoms): 60 to 166 s each on one H100.", "HSE06 relaxation and single point, in our DFT code, 2 runs (168 atoms): 32 to 72 s each on one H100.", "the molecule O₂ in each method, in our DFT code (2 atoms): 69 s on one H200.", "the molecule H₂ in each method, in our DFT code (2 atoms): 52 s on one H200.", "single points in r²SCAN, HSE06, DD-PBE0, HISS, with the search for lower states, in our DFT code (168 atoms): 123 s on one H200.", "single points in HSE06, with the search for lower states, in our DFT code (168 atoms): 35 s on one H200."]}